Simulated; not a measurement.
{"material": "amorphous SiO₂/largely crystalline HfO₂ with an oxide layer of 75% Tc and 25% Ba", "family": "dipole layers between amorphous silica and largely crystalline hafnia", "design": {"dopant": "Tc", "codopant": "Ba", "share": 25}, "added_cations_1e14_per_cm2": {"Ba": 1.81, "Tc": 5.44}, "method": "Learned potentials made this structure. NEP89 quenched the two films, and PET-MAD relaxed them, and then, with every mass set to 25 u, melted the middle of the stack at 5000 K, held it at 3200 K for 4.5 ps, cooled it to 1400 K in 9 ps and then to 100 K, and relaxed it. r²SCAN at 500 eV (PAW, Γ point, dipole correction) then relaxed it for up to 12 steps, towards 0.12 eV/Å. Atoms tagged 0 stayed where the potentials put them, and those tagged 2 moved as one body. The undoped stacks' and crystalline oxides' values were calculated beforehand in the DFT code, with the same PAW files. A threshold shift is the vacuum step of a blank, which is the same stack with a layer of HfO₂, less this stack's. In trials with Tc alone, no chain of bonds joined the silica to the hafnia in 8 of 11 cells. The shift of such a cell is that of two separate faces with the oxide between them, and not of a bonded gate stack.", "check_against_measurements": "This method missed its check: for six elements, differences between mean shifts were 0.32 V off, where 0.25 was allowed and predicting no change gives 0.44. That supports a large change's direction, and not its size. The other quantities are unchecked. No measured shift was compared for Ba. No measured shift was compared for Tc.", "limits": "There is no silicon channel, gate metal or fixed charge, and the layer was put at the interface by hand. The potentials have no explicit long-range electrostatics. PET-MAD's energies favour large dipoles more than r²SCAN's do, so it probably exaggerates differences between layers. The slab's free faces can set its gap. The melt's height is fixed by an assumed volume for each oxide, which the added thickness mostly repeats.", "note": "This is one small glass. Its step scatters from glass to glass by 0.6 to 1.2 V, depending on the layer, so only the mean of many is a prediction. A state's shares are as the DFT code divides it among the atoms, and another division would give other shares.", "zero_of_the_shifts": "The blank only adds HfO₂ to HfO₂, which should shift nothing, yet its vacuum step lies 0.26 ± 0.05 V from that of the stack with no layer, for an unknown cause. So the zero of these shifts is unsure by about that much, and those from the blank were mostly more negative than the measured ones.", "left_out_of_the_mean_because": "the gap was under 0.2 eV", "r2SCAN": {"vacuum_step_hafnia_less_silica_eV": -0.888, "slab_gap_eV": 0.088, "highest_filled_state_shares": {"O": 0.35, "Si": 0.02, "Hf": 0.0, "Tc": 0.63, "Ba": 0.0}, "lowest_empty_state_shares": {"O": 0.47, "Si": 0.0, "Hf": 0.02, "Tc": 0.5, "Ba": 0.01}, "threshold_shift_V": -0.11, "largest_force_left_eV_per_angstrom": 0.325, "dopants": {"Ba": {"effective_coordination_number": 5.99, "oxygen_bond_angstrom": 2.756, "share_of_its_oxygens_on_Si": 0.0, "share_of_its_oxygens_on_Hf": 0.86}, "Tc": {"effective_coordination_number": 3.88, "oxygen_bond_angstrom": 1.737, "share_of_its_oxygens_on_Si": 0.21, "share_of_its_oxygens_on_Hf": 0.21}}, "Si_O_Si_bridges": 45, "oxygens_on_one_Si": 6, "O_O_bonds": 1}, "structure_from_the_learned_potentials": {"cell_angstrom": [10.5, 10.5, 32.0], "elements": "O O Si Si Si Si O Si O O O Si O O O O O O O O Si Si Si Si O O O O O O O Si O O O O O O Si O Si O O O Si Si Si Si O O Si Si Si O O O Si O O O O O O Si Si Si O O O O O O Hf O O O Hf O Hf O O Hf Hf O Hf O O O O Hf O Hf Hf O O O O O O O O O O O O O O O O Hf O O Hf Hf O Hf O O O O Hf Hf Hf O Hf Hf Hf Hf O O O O O O Hf O O O O Hf Hf O O Hf O O Tc O O Tc O O O Ba Tc O Tc O Tc O O O O O Tc O O Ba O O O O O O O", "tags": "0100001111100111010100100100001000100110110110111110111110110001001100001121112222212221222111221122212121111112122221121212122112112221121121211111111111111111111111111111111", "positions_angstrom": [[1.488, 1.186, 7.071], [3.622, 1.489, 9.966], [5.208, 3.607, 6.415], [2.001, 6.512, 8.636], [0.108, 1.765, 7.766], [2.524, 10.424, 6.845], [0.287, 3.707, 11.201], [8.344, 0.538, 11.862], [3.231, 3.661, 11.508], [6.693, 2.558, 12.428], [6.897, 0.438, 11.094], [10.142, 4.735, 8.066], [2.964, 9.984, 8.364], [9.852, 7.966, 9.834], [4.745, 9.605, 10.384], [8.08, 0.163, 13.421], [0.076, 7.246, 5.272], [5.289, 5.382, 19.008], [6.92, 10.474, 6.284], [5.929, 9.286, 12.897], [5.449, 0.636, 6.618], [6.545, 5.991, 6.557], [4.084, 5.035, 11.57], [3.738, 6.014, 6.28], [5.057, 3.62, 8.032], [6.579, 3.843, 10.111], [7.717, 6.801, 5.801], [5.443, 2.107, 5.938], [2.614, 6.814, 5.448], [1.752, 9.341, 5.914], [1.915, 7.181, 10.078], [5.653, 4.68, 9.095], [9.348, 0.839, 7.256], [1.266, 7.563, 7.64], [7.149, 8.376, 10.678], [9.539, 5.99, 7.245], [3.376, 6.123, 7.865], [1.493, 6.291, 14.172], [9.599, 4.762, 10.953], [9.103, 8.836, 6.387], [6.102, 9.514, 11.274], [0.18, 1.72, 9.386], [10.342, 3.314, 7.285], [9.329, 1.8, 11.737], [6.82, 3.989, 11.697], [9.23, 7.217, 6.201], [3.135, 2.026, 11.418], [6.687, 10.136, 14.115], [4.542, 5.407, 10.06], [9.183, 4.61, 9.387], [0.225, 2.118, 10.964], [4.172, 0.146, 9.243], [2.279, 7.23, 13.089], [8.274, 4.634, 11.884], [10.294, 6.117, 11.455], [3.28, 6.245, 12.288], [0.506, 7.426, 10.868], [7.96, 9.428, 8.481], [1.589, 1.544, 11.614], [9.2, 9.959, 10.994], [6.523, 4.466, 5.989], [3.907, 4.44, 5.852], [3.986, 0.092, 6.098], [8.518, 8.924, 9.937], [1.427, 7.761, 6.023], [8.323, 10.082, 7.054], [5.507, 4.76, 12.369], [3.144, 8.308, 13.954], [5.176, 6.732, 6.09], [1.083, 5.178, 8.676], [6.45, 5.825, 8.208], [5.37, 0.556, 8.237], [7.556, 1.744, 19.304], [0.411, 5.48, 20.889], [7.526, 4.175, 24.906], [0.147, 5.978, 16.702], [6.468, 9.516, 17.493], [9.228, 5.482, 22.952], [7.526, 7.956, 26.285], [0.531, 6.709, 24.704], [4.026, 4.181, 24.916], [5.776, 5.291, 25.189], [4.024, 7.959, 26.291], [6.002, 7.881, 22.484], [5.776, 0.047, 25.198], [0.526, 4.18, 24.915], [9.276, 1.41, 26.678], [6.552, 8.736, 19.69], [2.275, 1.415, 26.685], [4.026, 2.711, 26.309], [5.776, 1.412, 26.675], [7.548, 6.514, 22.527], [5.397, 9.422, 21.347], [0.606, 2.914, 21.11], [2.276, 9.107, 26.722], [2.276, 3.859, 26.728], [3.656, 2.943, 20.837], [2.479, 0.396, 15.06], [9.272, 3.855, 26.727], [0.529, 9.434, 24.905], [4.018, 1.462, 24.722], [4.115, 0.445, 20.835], [2.274, 6.664, 26.669], [5.852, 2.864, 19.405], [7.524, 1.457, 24.72], [5.063, 3.528, 16.932], [4.064, 5.35, 21.199], [5.849, 5.4, 23.053], [6.76, 3.462, 14.752], [5.709, 4.055, 21.111], [8.526, 8.07, 21.503], [4.014, 6.71, 24.705], [7.568, 1.406, 22.63], [0.528, 7.957, 26.29], [5.778, 9.103, 26.717], [2.276, 0.053, 25.203], [7.526, 9.43, 24.899], [1.38, 5.168, 19.791], [6.976, 9.46, 15.536], [4.024, 9.434, 24.906], [3.852, 1.615, 22.569], [0.526, 2.71, 26.31], [2.209, 4.346, 21.531], [9.277, 6.66, 26.657], [0.523, 1.632, 22.697], [9.276, 5.291, 25.189], [2.276, 5.297, 25.194], [4.2, 6.73, 22.625], [5.715, 0.152, 23.017], [5.779, 3.857, 26.728], [5.699, 0.882, 14.56], [2.12, 0.286, 23.005], [5.774, 6.663, 26.656], [0.528, 1.462, 24.723], [7.526, 2.708, 26.306], [2.338, 5.761, 23.019], [7.453, 5.261, 20.961], [9.275, 9.1, 26.715], [9.353, 0.266, 23.049], [9.263, 3.984, 21.261], [9.277, 0.047, 25.198], [5.586, 2.691, 22.616], [7.524, 6.704, 24.701], [4.139, 1.68, 19.207], [9.256, 2.756, 22.869], [0.249, 3.828, 15.1], [8.506, 9.022, 19.936], [9.876, 9.986, 20.318], [8.112, 10.323, 18.4], [4.669, 6.67, 18.081], [4.11, 1.397, 12.531], [3.587, 6.088, 16.911], [2.271, 2.87, 23.007], [0.76, 8.004, 22.354], [6.694, 3.53, 16.492], [7.463, 4.933, 17.005], [0.104, 5.524, 15.075], [9.128, 5.947, 14.416], [5.254, 2.466, 13.678], [5.518, 0.519, 18.272], [9.028, 7.859, 18.848], [7.334, 0.271, 20.896], [3.847, 7.77, 19.07], [4.077, 3.298, 14.491], [2.895, 9.334, 15.476], [1.177, 8.07, 12.226], [7.544, 2.15, 17.17], [0.701, 3.331, 17.95], [2.581, 1.839, 18.198], [9.081, 3.024, 19.325], [4.309, 9.346, 16.449], [3.635, 8.395, 21.76], [1.638, 8.654, 16.347], [7.539, 2.778, 21.166], [6.043, 7.49, 17.321]]}, "structure_after_r2SCAN": {"cell_angstrom": [10.5, 10.5, 32.0], "elements": "O O Si Si Si Si O Si O O O Si O O O O O O O O Si Si Si Si O O O O O O O Si O O O O O O Si O Si O O O Si Si Si Si O O Si Si Si O O O Si O O O O O O Si Si Si O O O O O O Hf O O O Hf O Hf O O Hf Hf O Hf O O O O Hf O Hf Hf O O O O O O O O O O O O O O O O Hf O O Hf Hf O Hf O O O O Hf Hf Hf O Hf Hf Hf Hf O O O O O O Hf O O O O Hf Hf O O Hf O O Tc O O Tc O O O Ba Tc O Tc O Tc O O O O O Tc O O Ba O O O O O O O", "tags": "0100001111100111010100100100001000100110110110111110111110110001001100001121112222212221222111221122212121111112122221121212122112112221121121211111111111111111111111111111111", "positions_angstrom": [[1.488, 1.186, 7.071], [3.646, 1.467, 10.004], [5.208, 3.607, 6.415], [2.001, 6.512, 8.636], [0.108, 1.765, 7.766], [2.524, 10.424, 6.845], [0.27, 3.653, 11.2], [8.363, 0.433, 11.854], [3.306, 3.599, 11.569], [6.567, 2.533, 12.385], [6.923, 0.351, 11.074], [10.142, 4.735, 8.066], [2.964, 9.984, 8.364], [9.841, 7.885, 9.795], [4.75, 9.561, 10.33], [8.086, 0.005, 13.392], [0.076, 7.246, 5.272], [5.613, 5.032, 19.053], [6.92, 10.474, 6.284], [5.92, 9.145, 12.808], [5.449, 0.636, 6.618], [6.545, 5.991, 6.557], [4.109, 5.006, 11.58], [3.738, 6.014, 6.28], [5.057, 3.62, 8.032], [6.588, 3.857, 10.106], [7.717, 6.801, 5.801], [5.443, 2.107, 5.938], [2.614, 6.814, 5.448], [1.752, 9.341, 5.914], [1.905, 7.172, 10.08], [5.653, 4.68, 9.095], [9.348, 0.839, 7.256], [1.266, 7.563, 7.64], [7.147, 8.295, 10.609], [9.539, 5.99, 7.245], [3.376, 6.123, 7.865], [1.444, 6.183, 14.19], [9.581, 4.704, 10.955], [9.103, 8.836, 6.387], [6.106, 9.433, 11.212], [0.184, 1.694, 9.382], [10.342, 3.314, 7.285], [9.342, 1.702, 11.735], [6.788, 3.974, 11.709], [9.23, 7.217, 6.201], [3.168, 1.966, 11.478], [6.688, 9.927, 14.055], [4.504, 5.371, 10.045], [9.182, 4.592, 9.38], [0.234, 2.065, 10.968], [4.172, 0.146, 9.243], [2.21, 7.132, 13.088], [8.278, 4.55, 11.904], [10.279, 6.061, 11.447], [3.226, 6.171, 12.29], [0.48, 7.372, 10.859], [7.96, 9.428, 8.481], [1.6, 1.512, 11.622], [9.22, 9.86, 10.979], [6.523, 4.466, 5.989], [3.907, 4.44, 5.852], [3.986, 0.092, 6.098], [8.52, 8.855, 9.906], [1.427, 7.761, 6.023], [8.323, 10.082, 7.054], [5.558, 4.871, 12.339], [3.06, 8.23, 13.955], [5.176, 6.732, 6.09], [1.083, 5.178, 8.676], [6.45, 5.825, 8.208], [5.37, 0.556, 8.237], [7.587, 0.86, 19.137], [0.465, 4.425, 20.772], [7.579, 3.067, 24.762], [0.471, 5.701, 16.855], [6.637, 8.804, 17.315], [9.291, 4.421, 22.813], [7.58, 6.848, 26.14], [0.584, 5.601, 24.559], [4.079, 3.072, 24.771], [5.83, 4.183, 25.045], [4.077, 6.851, 26.146], [6.045, 6.76, 22.115], [5.83, -1.061, 25.053], [0.579, 3.072, 24.771], [9.329, 0.302, 26.533], [6.711, 7.816, 19.423], [2.328, 0.307, 26.54], [4.079, 1.603, 26.164], [5.83, 0.304, 26.531], [7.623, 5.474, 22.37], [5.336, 8.315, 21.053], [0.664, 1.844, 20.989], [2.33, 7.999, 26.577], [2.329, 2.751, 26.584], [3.744, 1.892, 20.8], [2.67, 0.358, 15.064], [9.326, 2.747, 26.582], [0.582, 8.326, 24.761], [4.072, 0.354, 24.578], [4.148, -0.58, 20.651], [2.328, 5.556, 26.524], [5.868, 2.045, 19.302], [7.578, 0.349, 24.576], [5.333, 3.318, 17.021], [4.124, 4.296, 21.021], [5.917, 4.335, 22.919], [6.906, 3.213, 14.785], [5.783, 2.991, 21.133], [8.613, 7.042, 21.283], [4.067, 5.602, 24.56], [7.614, 0.298, 22.477], [0.581, 6.849, 26.145], [5.831, 7.995, 26.572], [2.329, -1.055, 25.058], [7.579, 8.322, 24.754], [1.439, 4.118, 19.679], [6.99, 9.059, 15.371], [4.078, 8.326, 24.761], [3.9, 0.497, 22.448], [0.579, 1.602, 26.165], [2.257, 3.256, 21.407], [9.33, 5.552, 26.513], [0.563, 0.526, 22.546], [9.329, 4.183, 25.045], [2.329, 4.189, 25.049], [4.249, 5.647, 22.477], [5.742, -0.987, 22.809], [5.832, 2.749, 26.583], [5.772, 0.664, 14.581], [2.18, -0.818, 22.859], [5.828, 5.555, 26.511], [0.581, 0.354, 24.578], [7.579, 1.6, 26.161], [2.406, 4.66, 22.878], [7.524, 4.197, 20.866], [9.328, 7.992, 26.57], [9.392, -0.853, 22.919], [9.331, 2.928, 21.153], [9.331, -1.061, 25.054], [5.662, 1.575, 22.554], [7.578, 5.595, 24.557], [4.214, 0.787, 19.105], [9.312, 1.648, 22.731], [0.107, 3.747, 15.046], [8.616, 8.127, 19.823], [9.976, 9.094, 20.253], [8.262, 9.534, 18.22], [4.788, 6.176, 18.148], [4.058, 1.289, 12.627], [3.476, 5.468, 17.361], [2.307, 1.767, 22.882], [0.845, 6.962, 22.221], [6.93, 3.115, 16.525], [7.915, 4.346, 17.127], [0.139, 5.433, 15.237], [9.154, 6.08, 14.853], [5.276, 2.312, 13.782], [5.728, -0.24, 18.202], [9.164, 7.119, 18.606], [7.453, -0.749, 20.695], [4.212, 7.459, 19.168], [4.148, 3.243, 14.53], [2.872, 9.251, 15.471], [1.121, 7.998, 12.241], [7.566, 1.565, 17.058], [0.737, 2.492, 17.726], [2.706, 1.052, 18.036], [9.156, 2.095, 19.201], [4.27, 8.988, 16.408], [3.614, 7.325, 21.709], [1.518, 8.72, 16.299], [7.58, 1.725, 21.053], [5.907, 6.86, 16.952]]}, "run_times": ["melt and quench of 2 cells with the learned potential PET-MAD, 64 runs (175 atoms): 2,248 to 10,662 s each on 4 vCPUs (AMD EPYC, Intel Xeon).", "r²SCAN relaxation, 127 runs (175 atoms): 218 to 2,602 s each on 16 vCPUs (AMD EPYC, Intel Xeon).", "HSE06 single point, 2 runs (175 atoms): 895 to 1,028 s each on 16 vCPUs (AMD EPYC)."]}